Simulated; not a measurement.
{"formula": "C18H24F12N8NiP2", "space_group": "P-1", "property": "Bader charges", "method": {"name": "r²SCAN+rVV10, with Bader's analysis of the density", "program": "our DFT code", "known_error": "In our tests on over 100 crystals, our DFT code's and VASP's mean charges of an element differed by 0.01 e in the median, and by about 0.3 e at most, in perchlorates, where our DFT code's match a calculation with all the electrons."}, "notes": ["Sites are numbered by element in the order of the structure's list, and are given only where an element's atoms differ by 0.05 e or more.", "A Bader charge is not an oxidation state: in a salt it's usually smaller, and in an alloy it also counts how the atoms share the space.", "Our own script averages the atoms' charges, and gives any maximum of the density on a bond between two like atoms of a non-metal or metalloid to those atoms.", "The remaining notes are on the crystal's structure and ground state.", "In a crystal of molecules, the gap in r²SCAN+rVV10 was typically 35 to 45% narrower than by G₀W₀ in our tests."], "values": {"mean_charges_e": {"Ni": 0.68, "C": 0.52, "P": 3.99, "N": -1.34, "H": 0.11, "F": -0.83}, "charges_of_unlike_sites_e": {"C1": 0.86, "C2": 0.72, "C3": 0.32, "C4": 0.38, "C5": 0.4, "C6": 0.87, "C7": 0.39, "C8": 0.34, "C9": 0.39, "H1": 0.06, "H2": 0.14, "H3": 0.12, "H4": 0.1, "H5": 0.15, "H6": 0.16, "H7": 0.07, "H8": 0.07, "H9": 0.08, "H10": 0.18, "H11": 0.06, "H12": 0.13}, "mean_basin_volumes_Å3": {"Ni": 14.1, "C": 9.5, "P": 2.2, "N": 11.0, "H": 5.8, "F": 15.0}}, "structure": {"cell": {"a": 7.268, "b": 9.594, "c": 10.324, "alpha": 64.58, "beta": 69.71, "gamma": 75.93}, "sites": [["Ni", "1a", 0, 0, 0], ["C", "2i", 0.0567, 0.8148, 0.1539], ["C", "2i", 0.0582, 0.9541, 0.3049], ["C", "2i", 0.0927, 0.6011, 0.0653], ["C", "2i", 0.1223, 0.6644, 0.3757], ["C", "2i", 0.1338, 0.5701, 0.3055], ["C", "2i", 0.1772, 0.0859, 0.0332], ["C", "2i", 0.3198, 0.1381, 0.1685], ["C", "2i", 0.3782, 0.2374, 0.7789], ["C", "2i", 0.4078, 0.214, 0.0219], ["P", "2i", 0.4003, 0.7307, 0.6385], ["N", "2i", 0.0754, 0.8127, 0.2811], ["N", "2i", 0.0945, 0.6636, 0.1706], ["N", "2i", 0.1803, 0.0607, 0.1723], ["N", "2i", 0.3198, 0.18, 0.9412], ["H", "2i", 0.0454, 0.4484, 0.8984], ["H", "2i", 0.0951, 0.9951, 0.6752], ["H", "2i", 0.1132, 0.9272, 0.3994], ["H", "2i", 0.1107, 0.6925, 0.9552], ["H", "2i", 0.1489, 0.6407, 0.4799], ["H", "2i", 0.1742, 0.447, 0.3364], ["H", "2i", 0.2152, 0.5098, 0.0617], ["H", "2i", 0.3008, 0.3517, 0.7313], ["H", "2i", 0.349, 0.1553, 0.7434], ["H", "2i", 0.3457, 0.1304, 0.2679], ["H", "2i", 0.4648, 0.7511, 0.2616], ["H", "2i", 0.4748, 0.7127, 0.032], ["F", "2i", 0.1695, 0.7, 0.6934], ["F", "2i", 0.3439, 0.839, 0.7348], ["F", "2i", 0.3572, 0.8816, 0.4961], ["F", "2i", 0.3715, 0.2358, 0.4173], ["F", "2i", 0.4406, 0.5814, 0.7825], ["F", "2i", 0.4548, 0.6226, 0.5445]], "relaxed_in": "r²SCAN+rVV10", "starting_structure": "a measured one from the Crystallography Open Database"}, "ground_state": {"method": "r²SCAN+rVV10", "program": "our DFT code", "energy_above_hull_meV_per_atom": 205, "magnetic_order": "none"}, "notes_on_the_results": {"notes": ["The remaining notes are on the crystal's structure and ground state.", "Its volume ends 6% smaller than in the measured structure from which it began. The calculation leaves out thermal and zero-point expansion."]}, "run_times": {"this_property": ["Our DFT code, r²SCAN+rVV10 single point with Bader charges (65 atoms, 72 k-points): 73 s on 16 vCPUs (Intel Xeon)."]}}